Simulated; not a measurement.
{"formula": "ThSe3", "space_group": "P2_1/m", "property": "Seebeck coefficient against doping and temperature", "of": {"carriers": "holes"}, "method": {"name": "Boltzmann equation at a constant relaxation time, on HSE06's bands with spin–orbit coupling, as our own script fitted them to its levels and r²SCAN's", "program": "The DFT code and BoltzTraP2 26.3.1", "known_error": "In our only tests with gaps over 1 eV in r²SCAN, on three oxides and TiCoSb, whose gaps reach 2.2 eV, it fell short of all 14 measured coefficients, typically by a third. Our checks add no k-points between the lines that a note describes, so a value can occasionally be off by several times what they show, above all where many bands cross near an edge, as in a supercell."}, "notes": ["Each mass is that of one parabolic band with as many holes and the same conductivity or Seebeck coefficient.", "The values without an axis are for grains of all orientations side by side. In so low a symmetry the axes are the conductivity's principal ones, which are found anew at each doping and temperature.", "While one sign of carrier conducts, the coefficient depends on how the relaxation time changes with energy, and not on its length. The second set of values has scattering in proportion to the density of states, which in doped crystals missed measurements by more, nearly always falling short, and sometimes had the wrong sign.", "Doping only moves the Fermi level in the static crystal's bands, which is crude at 10²¹ per cm³. Phonon drag and polarons are left out, and whether the crystal can be so doped or so heated isn't calculated.", "The remaining notes are on the crystal's structure and ground state.", "The gap in r²SCAN+rVV10 is typically 20 to 30% too narrow, by our tests."], "caution": "Some of these results are doubtful; see the notes after them.", "values": {"net_doping_per_cm3": [1e+18, 1e+19, 1e+20, 1e+21], "seebeck_coefficient_microvolt_per_K": {"300 K": [681, 482, 284, 94], "600 K": [741, 543, 345, 150], "900 K": [777, 579, 380, 184]}, "seebeck_coefficient_with_scattering_by_density_of_states_microvolt_per_K": {"300 K": [660, 462, 265, 93], "600 K": [736, 538, 340, 150], "900 K": [771, 572, 374, 178]}, "seebeck_coefficient_by_axis_microvolt_per_K": {"best conducting": {"300 K": [672, 474, 297, 112], "600 K": [759, 560, 362, 167], "900 K": [793, 594, 396, 198]}, "second": {"300 K": [692, 494, 276, 82], "600 K": [729, 531, 332, 137], "900 K": [763, 565, 366, 170]}, "third": {"300 K": [671, 472, 274, 67], "600 K": [709, 510, 311, 105], "900 K": [746, 547, 349, 153]}}, "conductivity_over_relaxation_time_1e18_per_ohm_m_s": {"300 K": [0.013, 0.13, 1.2, 9.9], "600 K": [0.0095, 0.095, 0.94, 8.2], "900 K": [0.008, 0.08, 0.79, 7.3]}, "conductivity_over_relaxation_time_by_axis_1e18_per_ohm_m_s": {"best conducting": {"300 K": [0.017, 0.16, 1.6, 14], "600 K": [0.014, 0.14, 1.4, 13], "900 K": [0.013, 0.13, 1.3, 12]}, "second": {"300 K": [0.016, 0.16, 1.6, 12], "600 K": [0.011, 0.11, 1.1, 9.3], "900 K": [0.009, 0.09, 0.89, 7.8]}, "third": {"300 K": [0.0052, 0.052, 0.51, 3.7], "600 K": [0.0033, 0.033, 0.32, 2.5], "900 K": [0.0024, 0.024, 0.23, 1.9]}}, "fermi_level_below_the_valence_band_top_eV": {"300 K": [-0.15, -0.09, -0.03, 0.05], "600 K": [-0.35, -0.23, -0.11, 0.03], "900 K": [-0.56, -0.39, -0.21, -0.01]}, "conductivity_mass_in_electron_masses": {"300 K": [2.2, 2.2, 2.3, 2.9], "600 K": [3.0, 3.0, 3.0, 3.4], "900 K": [3.5, 3.5, 3.6, 3.9]}, "seebeck_mass_in_electron_masses": {"300 K": [4.3, 4.3, 4.2, 3.4], "600 K": [3.4, 3.4, 3.4, 3.0], "900 K": [3.0, 3.0, 3.0, 2.8]}, "highest_power_factor_over_relaxation_time_1e10_W_per_m_K2_s": {"300 K": 13, "600 K": 19, "900 K": 25}, "doping_at_that_power_factor_per_cm3": {"300 K": 3e+20, "600 K": 7e+20, "900 K": 1e+21}, "seebeck_coefficient_at_that_power_factor_microvolt_per_K": {"300 K": 181, "600 K": 185, "900 K": 184}, "gap_of_these_bands_eV": 2.04}, "structure": {"cell": {"a": 5.746, "b": 4.239, "c": 9.624, "beta": 97.33}, "sites": [["Th", "2e", 0.2161, 0.25, 0.3412], ["Se", "2e", 0.0355, 0.25, 0.8334], ["Se", "2e", 0.6255, 0.25, 0.8437], ["Se", "2e", 0.736, 0.25, 0.4388]], "relaxed_in": "r²SCAN+rVV10", "starting_structure": "a calculated one from the Materials Project"}, "ground_state": {"method": "r²SCAN+rVV10", "program": "dft", "energy_above_hull_meV_per_atom": 6, "magnetic_order": "none"}, "notes_on_the_results": {"notes": ["The bands are r²SCAN's, corrected by a fit to HSE06's own levels at 38 k-points. Near the edges the fit misses a point that is left out of it by about 6 meV, on average.", "The bands have a gap of 2.04 eV, against a gap of 1.44 eV in r²SCAN with spin–orbit coupling. HSE06 places f bands only roughly, so these results would be unreliable if the narrow f bands of Th lay near a band edge, which this calculation doesn't tell.", "Within 0.3 eV of their top, the valence bands have maxima at a point near k = (0, 0.12, 0) (2 valleys), at the zone-boundary point k = (0.5, 0, 0) (one valley) and at the zone-boundary point k = (0, 0, 0.5) (one valley, 0.14 eV lower). Here k is in the reciprocal axes of the conventional cell. Valleys with a barrier of under 15 meV between them count as one. Where two bands cross, the interpolation can make the crossing look like a valley.", "The sums count the calculated bands' states within 1.2 eV of the band edges, with BoltzTraP2's limit on the Fermi function's argument (fd._FD_XMAX) set to 60. For the second set, our script finds the mean squared velocity at each energy in bins of 0.005 meV, on up to eight randomly shifted k-meshes.", "BoltzTraP2 interpolated the bands from 1,421 k-points that symmetry leaves distinct, and misses further points near the edges by about 1 meV. The crystal's lattice planes lie up to 9.5 Å apart, so each k-point near a band edge was put on a line of 12 across the zone, at right angles to those planes. As a check, the sums were repeated with lines of half as many, and with a Fourier series that is smoother from one line to the next, each time with other random shifts. That changes the given tables of Seebeck coefficients and conductivities by 1% or less, with a coefficient's size taken as at least 86 μV/K and at most 500.", "The highest power factor is sought among the dopings of 10¹⁷ to 10²¹ per cm³ that give the coefficient the carriers' own sign, and leave the Fermi level within 0.5 eV of the gap. At 900 K it is still rising at one of those limits."]}, "run_times": {"this_property": ["r²SCAN single point, 2 runs (8 atoms): 11 s (48 k-points) and 18 s (180 k-points) on 4 vCPUs (AMD EPYC).", "r²SCAN single point with band energies, 3 runs (8 atoms, 48 k-points): from 11 s (bands at 15 k-points) to 21 s (bands at 104 k-points) on 4 vCPUs (AMD EPYC), summing to 48 s.", "r²SCAN+SOC single point with band energies, 12 runs (8 atoms, 48 k-points): from 8 s (bands at 7 k-points) to 28 s (bands at 106 k-points) on 16 vCPUs (AMD EPYC), summing to 3.5 min.", "Gaussian-process model of a hybrid's correction to the bands, 3 runs: 2 to 3 s each on 4 vCPUs (AMD EPYC), summing to 7 s.", "HSE06+SOC single point with band energies, 2 runs (8 atoms, 18 k-points, light settings): 79 s (bands at 12 k-points) and 92 s (bands at 18 k-points) on 16 vCPUs (AMD EPYC).", "r²SCAN+SOC single point with band energies, 7 runs (8 atoms, 48 k-points): from 25 s (bands at 106 k-points) to 61 s (bands at 107 k-points) on 16 vCPUs (Intel Xeon), summing to 5.2 min.", "BoltzTraP2, band interpolation and Boltzmann transport, 3 runs (8 atoms, 11 bands): from 38 s to 84 s (both of those: 1,421 irreducible k-points) on 4 vCPUs (Intel Xeon), summing to 3.0 min.", "BoltzTraP2, band interpolation and search for valleys (8 atoms, 11 bands, 681 irreducible k-points): 22 s on 4 vCPUs (Intel Xeon).", "Together these used 3.4 vCPU-hours."]}}